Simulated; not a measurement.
{"formula": "BaIn2O4", "space_group": "P2_1/m", "property": "large polarons", "method": {"name": "r²SCAN, by Fröhlich's model and Feynman's solution of it, from the band masses, the Born charges and the vibrations at Γ", "program": "dft", "known_error": "In our tests on six simple semiconductors and halides, the electrons' coupling lay within 20% of the value that follows from measurements in five (listed by Devreese, arXiv:cond-mat/0004497) and was half of it in CuCl (whose measured phonon we took from memory), and holes, edges of d or f bands and compounds of Pb, Bi or Po weren't tested."}, "notes": ["Spin–orbit coupling is left out. Where an edge is made of the levels of In, other than s levels, it can change that carrier's mass severalfold, and the other values change with the mass.", "Masses are in electron masses, at the polar phonons' energy from each band edge, and α is the Fröhlich coupling. The model leaves out short-range forces, which can trap a carrier whatever its α.", "Here k is in the reciprocal vectors of the cell that is given.", "The remaining notes are on the crystal's structure and ground state.", "The gap in r²SCAN is typically 20 to 30% too narrow, by our tests."], "structure": {"cell": {"a": 6.379, "b": 4.352, "c": 8.09, "beta": 101.19}, "sites": [["Ba", "2e", 0.2315, 0.25, 0.4267], ["In", "2e", 0.3457, 0.25, 0.8684], ["In", "2e", 0.8442, 0.25, 0.8883], ["O", "2e", 0.0396, 0.25, 0.6946], ["O", "2e", 0.1454, 0.25, 0.0702], ["O", "2e", 0.5593, 0.25, 0.6895], ["O", "2e", 0.6376, 0.25, 0.0693]], "relaxed_in": "r²SCAN", "starting_structure": "a calculated one from the Open Quantum Materials Database"}, "values": {"electron_frohlich_coupling": 1.65, "electron_polaron_binding_meV": 93, "electron_polaron_mass_m_e": 0.47, "hole_frohlich_coupling": 4.17, "hole_polaron_binding_meV": 246, "hole_polaron_mass_m_e": 8.2, "mean_longitudinal_polar_phonon_meV": 55}, "ground_state": {"method": "r²SCAN", "program": "dft", "energy_above_hull_meV_per_atom": 0, "magnetic_order": "none"}, "notes_on_the_results": {"notes": ["ε∞ is 3.92 and ε₀ is 12.5, and 1/ε∞ − 1/ε₀, as a mean over directions, is 0.174. The longitudinal polar modes that screen most lie between 33 and 68 meV.", "Electrons, at Γ: the conductivity mass is 0.34, and α uses ⟨√m⟩² = 0.34. Summed over the polar modes, α is 1.65, and with a mean phonon of 55 meV the length √(ħ/2mω) is 14.2 Å. The polaron is bound by 92.9 meV, and its mass is 0.47.", "Holes, at a point near k = (0, 0.48, 0): the conductivity mass is 2.5, and α uses ⟨√m⟩² = 2.2, over 2 bands. Summed over the polar modes, α is 4.17, and with a mean phonon of 55 meV the length √(ħ/2mω) is 5.6 Å. The polaron is bound by 246 meV, and its mass is 8.2. With the band's anisotropy, the coupling adds to the polaron's mass, to first order, as α = 4.92 would in a round band. The bands' mixing, which is left out, would make the polaron heavier. By direction and band, the masses run from about 0.93 to 5.9 or more, so one mass stands for them only roughly. So heavy a carrier, with so short a length, may really be a small polaron, which this model doesn't describe. The band is no ellipsoid, and by a rough estimate its warping could change the polaron's mass by a tenth to a fifth.", "Each band within 0.12 eV of an edge is calculated out to 0.4 Å⁻¹ from it, and interpolated smoothly between the calculated directions. The conductivity mass is from the carriers' mean squared speed in those bands, by Boltzmann's weights. Their kT is set to two fifths of the phonons' energy, so that a parabolic band's current would be carried at that energy.", "For the coupling and the range of masses, a band is taken as a parabola in each direction, which understates α and the polaron's mass where it flattens further out. Where it doesn't reach the phonons' energy, the parabola is fitted where it comes nearest to that, and is rough. In the coupling, a split-off band counts by its Boltzmann factor at 300 K, or is left out if it's over 0.04 eV away and flat in some direction. A polaron's mass is the conductivity mass times the factor that Feynman's whole solution gives for the ellipsoid that best fits its band."]}, "run_times": {"this_property": ["r²SCAN DFPT Γ-point phonons, permittivity and Born charges with their ground state (14 atoms, 72 k-points, further k-points of its own for the field's response): 38 s on 16 vCPUs (AMD EPYC).", "r²SCAN single point with band energies, 2 runs (14 atoms, 48 k-points): 9 s (bands at 105 k-points) and 9 s (bands at 197 k-points) on 16 vCPUs (AMD EPYC).", "r²SCAN single point with band energies (14 atoms, 48 k-points, bands at 1 k-point): 10 s on 4 vCPUs (AMD EPYC).", "Together these used 16 vCPU-minutes."]}}